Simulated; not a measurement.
{"material": "amorphous As₂₈Te₆₅Se₇", "nominal_atomic_percent": {"As": 28.0, "Se": 7.0, "Te": 65.0}, "how_its_cells_were_made": "A learned potential (a NEP) cooled 6 melts of about 100 atoms (starting temperature 1200 K) at 0.7 K/ps, under 0.3 GPa, and another, PET-MAD, annealed them. VASP, in r²SCAN+rVV10 without spin, then relaxed each glass's atoms and volume at 0 K. The melts were cooled under a load, which was chosen to bring six trial glasses near their measured densities. So fast a quench leaves more disorder than a real glass has, and the composition may really crystallise or unmix.", "cell": "Number 3 of 6. One cell's values scatter about the glass's.", "atoms_in_the_cell": {"As": 28, "Se": 7, "Te": 65}, "structure": {"method": "A learned potential's quench, last relaxed in r²SCAN+rVV10 by our DFT code.", "cubic_cell_side_angstrom": 15.035, "positions_angstrom": {"As": [[8.57, 10.24, 1.25], [5.19, 7.04, 1.42], [14.27, 10.64, 8.58], [11.04, 10.08, 1.19], [1.49, 1.65, 8.41], [11.73, 4.22, 0.01], [8.44, 8.27, 2.78], [1.56, 5.37, 14.67], [7.41, 0.84, 1.61], [7.66, 6.6, 1.12], [14.04, 10.8, 11.03], [6.28, 3.37, 6.51], [10.07, 11.64, 4.42], [10.53, 7.26, 5.59], [13.54, 3.25, 13.63], [4.44, 14.82, 0.44], [6.0, 7.57, 9.84], [10.02, 7.13, 13.4], [7.39, 0.2, 9.18], [2.3, 3.55, 5.18], [8.88, 1.54, 14.7], [3.7, 0.56, 7.87], [3.24, 13.81, 9.56], [9.87, 13.81, 5.6], [4.2, 6.0, 11.85], [14.61, 2.18, 5.18], [11.23, 10.19, 13.75], [10.77, 2.49, 4.87]], "Se": [[10.72, 2.31, 1.08], [7.71, 7.59, 13.94], [6.74, 13.88, 0.4], [8.53, 12.19, 2.66], [5.34, 1.95, 0.88], [7.82, 3.64, 14.27], [13.76, 0.64, 1.52]], "Te": [[5.3, 11.3, 1.78], [4.61, 1.87, 11.29], [0.33, 14.59, 14.95], [2.03, 9.86, 6.11], [10.41, 0.18, 3.51], [1.7, 2.05, 11.0], [2.0, 7.77, 0.67], [12.03, 1.2, 12.9], [4.79, 4.58, 4.74], [8.69, 12.87, 9.28], [0.74, 13.5, 8.78], [0.92, 10.09, 3.64], [13.54, 13.3, 5.63], [9.1, 1.66, 7.79], [9.13, 3.98, 3.32], [4.41, 12.94, 4.19], [4.06, 4.56, 14.03], [14.11, 6.68, 0.99], [10.94, 5.16, 7.09], [14.7, 13.34, 11.35], [0.41, 0.28, 3.5], [12.92, 0.76, 6.68], [3.95, 14.34, 12.88], [8.25, 10.42, 5.86], [14.65, 7.04, 6.64], [9.08, 11.73, 13.38], [13.11, 8.24, 8.79], [6.32, 13.42, 11.75], [2.08, 4.17, 7.68], [6.43, 1.39, 4.79], [13.77, 8.07, 13.69], [7.92, 5.25, 5.47], [2.39, 12.16, 2.38], [10.01, 7.64, 10.81], [5.1, 4.35, 9.88], [1.57, 10.28, 11.46], [12.87, 3.43, 3.64], [12.85, 12.24, 14.23], [4.48, 11.79, 8.43], [10.33, 9.21, 7.33], [12.31, 12.31, 8.0], [12.74, 0.87, 10.27], [12.9, 5.14, 11.92], [1.33, 5.73, 4.1], [6.02, 8.18, 7.24], [5.36, 9.02, 3.28], [2.16, 8.32, 9.65], [1.54, 3.66, 1.68], [5.0, 10.82, 10.99], [10.91, 2.88, 9.48], [2.08, 1.78, 14.55], [7.77, 5.64, 10.16], [10.95, 7.53, 1.87], [1.67, 6.06, 11.14], [7.67, 1.14, 11.57], [10.04, 4.44, 12.97], [12.79, 7.56, 4.28], [7.16, 14.01, 5.94], [14.89, 10.43, 14.89], [10.47, 13.08, 11.34], [3.63, 7.42, 5.97], [2.39, 14.33, 5.93], [13.74, 4.59, 7.6], [7.56, 9.45, 10.85], [4.46, 8.48, 14.44]]}}, "density": {"method": "The volume that VASP's r²SCAN+rVV10 gave after the learned potential's quench.", "known_error": "It was about 4% under the measured density in 32 chalcogenide glasses and films.", "g_per_cm3": 5.35}, "thermal_conductivity": {"method": "Calculated by the harmonic theory of Allen and Feldman, in r²SCAN+rVV10 without spin, by our plane-wave PAW DFT code. That relaxed the cell's atoms again at its volume, to 0.003 eV/Å, and found its force constants by perturbation theory, at 300 eV and Γ. They were interpolated to 4×4×4 wavevectors. The long-ranged forces of the Born charges are left out in this cell, and the levels there are smeared by 0.05 eV. A mode's diffusivity sums its couplings to the others by the heat flux, and we gave that sum's delta function a Gaussian's standard deviation of 0.28 meV, which is four spacings of the lower half of the modes. The modes have Bose–Einstein statistics, and the structure is frozen at every temperature. Anharmonicity, the long free paths of sound waves, any electrons' heat and a film's interfaces are left out.", "known_error": "It usually reads low, and it failed its check on changes. For about 35 chalcogenide glasses and films at room temperature, it gave a median of about 0.75 of the measured value, and 0.6 to 1.15 for eight in ten. Most bulk selenides read about 0.7, as did Ge₂Sb₂Te₅, the best-measured film, while one laboratory's films and two Te-rich glasses mostly read high. It followed the changes among bulk Ge–Ga–Se glasses, but among like tellurides it did worse than assuming none. Other temperatures are unchecked, and many such glasses soften or crystallise below 600 K.", "at_300_k_w_per_m_k": 0.123, "along_x_y_and_z_at_300_k_w_per_m_k": [0.118, 0.133, 0.118], "by_temperature_w_per_m_k": {"100 K": 0.117, "150 K": 0.121, "200 K": 0.122, "250 K": 0.123, "300 K": 0.123, "400 K": 0.124, "500 K": 0.124, "600 K": 0.124}, "notes_on_the_results": {"cautions": ["Its response to a field was very uneven, or off by over 10% by the program's estimate, so it was run again without the field."]}}, "run_times": ["r²SCAN+rVV10 relaxation, perturbation theory with a field and Allen–Feldman sums in our DFT code (100 atoms): 3,265 s on 16 vCPUs (AMD EPYC).", "r²SCAN+rVV10 relaxation, perturbation theory and Allen–Feldman sums in our DFT code (100 atoms): 2,851 s on 16 vCPUs (AMD EPYC)."]}